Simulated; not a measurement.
{"formula": "Ho2Au2In", "space_group": "P4/mbm", "property": "electric field gradients and quadrupole couplings", "method": {"name": "r²SCAN", "program": "our DFT code", "known_error": "These runs use's own PAW data, which differ from the ground state's."}, "notes": ["The gradients are for atoms at rest. Vzz is the tensor's principal value of largest size. A coupling is the size of eQVzz/h, for the isotope's tabulated quadrupole moment Q (Stone, IAEA, INDC(NDS)-0833, 2021).", "Spin–orbit coupling is left out, which can move the gradients at and beside Au and In. In our tests it moved some heavy elements' by next to nothing, and Bi's in Bi₂Se₃ by over half.", "In our tests on five metals of lanthanides with 4f in the core, each relaxed in both codes, our DFT code's and VASP's gradients at atoms other than the lanthanide and Pt differed by up to a quarter, and small ones and their asymmetries by more.", "Any hyperfine field from the 4f moments of Ho is left out.", "The remaining notes are on the crystal's structure and ground state.", "Ho is calculated as trivalent, with its 4f electrons held in the core, so their moment and levels are left out. Its PAW file is pslibrary's, regenerated with an added f projector that was set by agreement with VASP.", "The ground state's values with spin–orbit coupling are our DFT code's without it, plus the changes that VASP finds in r²SCAN, since our DFT code can't add it with our PAW files that hold 4f electrons in the core."], "caution": "Some of these results are doubtful; see the notes after them.", "values": {"sites": {"Ho": {"Vzz_1e21_V_per_m2": null}, "Au": {"Vzz_1e21_V_per_m2": 19.2, "asymmetry": 0.7, "Vzz_axis": "along c", "isotope": "197Au", "quadrupole_coupling_size_MHz": 254, "highest_NQR_line_MHz": 137}, "In": {"Vzz_1e21_V_per_m2": 6.96, "asymmetry": 0.0, "isotope": "115In", "quadrupole_coupling_size_MHz": 130, "highest_NQR_line_MHz": 21.6}}}, "structure": {"cell": {"a": 7.884, "c": 3.678}, "sites": [["Ho", "4g", 0.1688, 0.6688, 0], ["Au", "4h", 0.3711, 0.8711, 0.5], ["In", "2b", 0, 0, 0.5]], "relaxed_in": "r²SCAN", "starting_structure": "a calculated one from the Materials Project"}, "ground_state": {"method": "r²SCAN", "program": "our DFT code", "energy_above_hull_meV_per_atom": 0, "magnetic_order_without_4f_moments": "none"}, "notes_on_the_results": {"notes": ["In 10²¹ V/m², Vzz comes out as +11.5 (asymmetry 0.77) at Ho. That isn't given as a value, since the 4f electrons are frozen as a round shell, which leaves out their own gradient.", "By Löwdin's projections in our DFT code, Au's d orbitals hold 9.55 electrons, and dxy + dx²−y² − (dxz + dyz)/2 − dz² is 0.00, with z along the axis of Vzz. These counts move charge from anions to cations, so they compare only between sites with like neighbours, and to about 0.03 electron. A positive imbalance makes Vzz more positive, but uneven p orbitals, which aren't counted, often outweigh it.", "The gradient at Au is less sure than the known error says. Those of linear gold(I) were 11 to 38% too small, and those of square-planar gold(III) up to 1.9 mm/s off, most of all where the measured one is near zero.", "At In, a coarser mesh of k-points may change the gradient by up to a quarter, or by 0.04 × 10²¹ V/m² where it is small."]}, "run_times": {"this_property": ["Our DFT code, r²SCAN single point with electric field gradients (10 atoms, 1,782 k-points): 66 s on 4 vCPUs (Intel Xeon).", "Our DFT code, r²SCAN single point with electric field gradients on a coarser k-mesh as a check (10 atoms, 792 k-points): 25 s on 4 vCPUs (Intel Xeon).", "Our DFT code, r²SCAN single point (10 atoms, 400 k-points): 33 s on 4 vCPUs (AMD EPYC).", "Together these used 8.3 vCPU-minutes."]}}